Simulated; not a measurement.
{"formula": "VCrNi14", "space_group": "P4/mmm", "property": "Bader charges", "method": {"name": "r²SCAN, with Bader's analysis of the density", "program": "our DFT code", "known_error": "In our tests on over 100 crystals, our DFT code's and VASP's mean charges of an element differed by 0.01 e in the median, and by about 0.3 e at most, in perchlorates, where our DFT code's match a calculation with all the electrons."}, "notes": ["Sites are numbered by element in the order of the structure's list, and are given only where an element's atoms differ by 0.05 e or more.", "A Bader charge is not an oxidation state: in a salt it's usually smaller, and in an alloy it also counts how the atoms share the space.", "Our own script averages the atoms' charges, and gives any maximum of the density on a bond between two like atoms of a non-metal or metalloid to those atoms.", "Electrons between the atoms, as in an electride, count as an atom's unless the density has a maximum there.", "The remaining notes are on the crystal's structure and ground state.", "r²SCAN puts the magnetic metals Cr, Fe and Co too low in energy beside many of their compounds, so one that has been made can seem unstable, most of all where that element is among its competing phases.", "r²SCAN can give a metal moments that are too large, or that the real one lacks, and can choose the wrong order."], "caution": "The crystal's structure or ground state is in some doubt; see the notes after the results.", "values": {"mean_charges_e": {"V": 1.16, "Cr": 0.86, "Ni": -0.14}, "charges_of_unlike_sites_e": {"Ni1": 0.0, "Ni2": -0.01, "Ni3": -0.02, "Ni4": -0.31, "Ni5": -0.17}, "mean_basin_volumes_Å3": {"V": 9.0, "Cr": 9.5, "Ni": 10.9}}, "structure": {"cell": {"a": 4.953, "c": 6.998}, "sites": [["V", "1a", 0, 0, 0], ["Cr", "1c", 0.5, 0.5, 0], ["Ni", "1b", 0, 0, 0.5], ["Ni", "1d", 0.5, 0.5, 0.5], ["Ni", "2e", 0, 0.5, 0.5], ["Ni", "2f", 0, 0.5, 0], ["Ni", "8r", 0.2493, 0.2493, 0.2518]], "relaxed_in": "r²SCAN", "starting_structure": "a calculated one from the Alexandria database"}, "ground_state": {"method": "r²SCAN", "program": "our DFT code", "energy_above_hull_meV_per_atom": 29, "magnetic_order": "ferrimagnetic", "kind_of_order_is_decided_in_this_method": false}, "notes_on_the_results": {"notes": ["The remaining notes are on the crystal's structure and ground state.", "The magnetic order is undecided, since the lowest states are too close to rank with confidence."]}, "run_times": {"this_property": ["Our DFT code, r²SCAN single point with Bader charges (16 atoms, 1,200 k-points, spin-polarised): 3.6 min on 16 vCPUs (Intel Xeon)."]}}